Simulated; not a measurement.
{"formula": "VSe2", "space_group": "Cmce", "property": "band gap", "method": {"name": "HSE06, without phonons or spin–orbit coupling", "program": "dft", "known_error": "In our tests on 44 magnetic insulators of 3d metals, HSE06 missed the measured gap, mostly an edge of absorption, by 0.7 eV on average, and was usually too wide."}, "notes": ["HSE06's band edges were sought on its k-mesh, at points where the ground state's bands lie at or near their edges, and where its own levels pointed to a narrower gap. So a place that symmetry doesn't fix is usually taken from those bands, and is only rough.", "HSE06 can open a false gap in a magnetic chalcogenide, pnictide or intermetallic compound of V, Cr, Fe, Co or Ni that is really a metal, or make a real gap far too wide: in one of our tests three times the measured one.", "Coordinates of k are in the reciprocal axes of the conventional cell.", "The remaining notes are on the crystal's structure and ground state.", "r²SCAN+rVV10 can choose the wrong magnetic order, or give one to a crystal that really has none."], "caution": "The crystal's structure or ground state is in some doubt; see the notes after the results.", "structure": {"cell": {"a": 3.341, "b": 5.77, "c": 25.736}, "sites": [["V", "8f", 0, -0.0004, 0.124], ["Se", "8f", 0, 0.1668, 0.5626], ["Se", "8f", 0, 0.1668, 0.6855]], "relaxed_in": "r²SCAN+rVV10", "starting_structure": "a calculated one from the Alexandria database"}, "values": {"band_gap_eV": 0.7, "gap_type": "indirect", "valence_top_at": "Γ", "conduction_bottom_at": "near k = (0.67, 0, 0)", "least_direct_gap_eV": 0.91, "least_direct_gap_at": "near k = (0.67, 0, 0)"}, "ground_state": {"method": "r²SCAN+rVV10", "program": "dft", "energy_above_hull_meV_per_atom": 8, "band_gap_eV": 0.35, "magnetic_order": "antiferromagnetic", "kind_of_order_is_decided_in_this_method": false}, "notes_on_the_results": {"notes": ["The remaining notes are on the crystal's structure and ground state.", "The magnetic order is undecided, since the lowest states are too close to rank with confidence.", "The gap depends on the order: in r²SCAN+rVV10 and on the same k-points, another state, with a net moment of 0.5 μB per formula unit, has a gap that is 0.09 eV narrower."]}, "run_times": {"this_property": ["HSE06 single point with band energies, 2 runs (12 atoms, 36 k-points, bands at 5 k-points, spin-polarised): 81 to 96 s each on 16 vCPUs (AMD EPYC).", "PBEsol+U single point, 2 runs (12 atoms, 21 k-points, spin-polarised): 13 to 18 s each on 4 vCPUs (AMD EPYC).", "PBEsol+U search for the lowest filling of the orbitals (12 atoms, 21 k-points, spin-polarised, light settings): 24 s on 4 vCPUs (AMD EPYC).", "Together these used 51 vCPU-minutes."]}}